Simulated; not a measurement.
{"formula": "Sc4TiAl", "space_group": "Cmmm", "property": "Bader charges", "method": {"name": "r²SCAN, with Bader's analysis of the density", "program": "our DFT code", "known_error": "In our tests on over 100 crystals, our DFT code's and VASP's mean charges of an element differed by 0.01 e in the median, and by about 0.3 e at most, in perchlorates, where our DFT code's match a calculation with all the electrons."}, "notes": ["Sites are numbered by element in the order of the structure's list, and are given only where an element's atoms differ by 0.05 e or more.", "A Bader charge is not an oxidation state: in a salt it's usually smaller, and in an alloy it also counts how the atoms share the space.", "Our own script averages the atoms' charges, and gives any maximum of the density on a bond between two like atoms of a non-metal or metalloid to those atoms.", "Electrons between the atoms, as in an electride, count as an atom's unless the density has a maximum there.", "The remaining notes are on the crystal's structure and ground state.", "r²SCAN can give a metal moments that are too large, or that the real one lacks, and can choose the wrong order."], "values": {"mean_charges_e": {"Sc": 0.73, "Ti": -0.76, "Al": -2.16}, "charges_of_unlike_sites_e": {"Sc1": 0.85, "Sc2": 0.61}, "mean_basin_volumes_Å3": {"Sc": 18.0, "Ti": 26.0, "Al": 32.8}}, "structure": {"cell": {"a": 4.412, "b": 13.52, "c": 4.389}, "sites": [["Sc", "4i", 0, 0.3427, 0], ["Sc", "4j", 0, 0.1529, 0.5], ["Ti", "2a", 0, 0, 0], ["Al", "2c", 0.5, 0, 0.5]], "relaxed_in": "r²SCAN", "starting_structure": "a calculated one from the Alexandria database"}, "ground_state": {"method": "r²SCAN", "program": "our DFT code", "energy_above_hull_meV_per_atom": 73, "magnetic_order": "antiferromagnetic"}, "run_times": {"this_property": ["Our DFT code, r²SCAN single point with Bader charges (12 atoms, 360 k-points, spin-polarised): 49 s on 16 vCPUs (Intel Xeon)."]}}